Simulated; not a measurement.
{"formula": "C16H13Cl5CoN4", "space_group": "P-1", "property": "magnetic ground state among collinear orders", "method": {"name": "r²SCAN+rVV10", "program": "dft", "known_error": "On insulators without a U in our tests, it told rightly whether a magnet has a net moment or is an antiferromagnet in 124 of 135, missed measured ordered moments by 0.4 μB on average, and gave an order to 9 of 22 that really have none. Its competing phases and elements may have used any of our builds. Put on one zero, their energies agreed within 0.13 meV per atom in nine of ten, but about one magnetic run in fifty ended in another state."}, "notes": ["The moments are spins alone, and a site's is that within a sphere whose radius is about 0.4 of its atom's shortest bond.", "A label such as Cl1 counts that element's sites, in the structure's order.", "Without a U, the gap in r²SCAN+rVV10 of a compound with moments on an open d shell can be several times too narrow."], "caution": "Some of these results are doubtful; see the notes after them.", "values": {"magnetic_order": "ferromagnetic", "kind_of_order_is_decided_in_this_method": false, "net_moment_μB_per_formula_unit": 3.0, "magnetisation_T": 0.079, "site_moments_μB": {"Co": 2.49, "Cl1": 0.06, "Cl2": 0.06, "Cl4": 0.06, "Cl5": 0.06}, "list_of_orders": [{"order": "spins opposed in all of the Co–Co pairs at 6.16 Å, all at 7.14 Å and all at 9.00 Å", "energy_meV_per_magnetic_atom": -0.6}, {"order": "spins opposed in all of the Co–Co pairs at 6.16 Å, none at 7.14 Å and all at 9.00 Å", "energy_meV_per_magnetic_atom": -0.6}, {"order": "spins opposed in all of the Co–Co pairs at 6.16 Å, none at 7.14 Å and none at 9.00 Å", "energy_meV_per_magnetic_atom": -0.5}, {"order": "spins opposed in all of the Co–Co pairs at 6.16 Å, all at 7.14 Å and none at 9.00 Å", "energy_meV_per_magnetic_atom": -0.5}, {"order": "parallel spins", "energy_meV_per_magnetic_atom": 0}]}, "structure": {"cell": {"a": 6.162, "b": 10.179, "c": 15.399, "alpha": 75.53, "beta": 78.79, "gamma": 73.88}, "sites": [["Co", "2i", 0.1196, 0.3806, 0.2927], ["C", "2i", 0.2649, 0.2597, 0.8789], ["C", "2i", 0.2636, 0.6787, 0.4395], ["C", "2i", 0.2753, 0.1765, 0.9635], ["C", "2i", 0.2867, 0.7635, 0.3561], ["C", "2i", 0.2838, 0.7784, 0.8767], ["C", "2i", 0.2862, 0.9646, 0.6917], ["C", "2i", 0.299, 0.6935, 0.9607], ["C", "2i", 0.3046, 0.0506, 0.6081], ["C", "2i", 0.4231, 0.1915, 0.0172], ["C", "2i", 0.4141, 0.8785, 0.8464], ["C", "2i", 0.4137, 0.9727, 0.7565], ["C", "2i", 0.4316, 0.8558, 0.3392], ["C", "2i", 0.4447, 0.7084, 0.0158], ["C", "2i", 0.4499, 0.1424, 0.5906], ["C", "2i", 0.4631, 0.6287, 0.1033], ["C", "2i", 0.4816, 0.2328, 0.5071], ["N", "2i", 0.3803, 0.6832, 0.5048], ["N", "2i", 0.3954, 0.3537, 0.8485], ["N", "2i", 0.445, 0.1105, 0.1012], ["N", "2i", 0.4542, 0.9401, 0.2573], ["H", "2i", 0.1539, 0.2553, 0.8338], ["H", "2i", 0.155, 0.6061, 0.4586], ["H", "2i", 0.1706, 0.1014, 0.9879], ["H", "2i", 0.1714, 0.769, 0.8341], ["H", "2i", 0.1763, 0.8933, 0.7065], ["H", "2i", 0.1943, 0.7629, 0.3031], ["H", "2i", 0.1977, 0.6166, 0.9858], ["H", "2i", 0.2097, 0.0496, 0.5559], ["H", "2i", 0.3434, 0.0381, 0.1266], ["H", "2i", 0.3541, 0.6215, 0.5679], ["H", "2i", 0.3823, 0.418, 0.7856], ["H", "2i", 0.3667, 0.5504, 0.1339], ["H", "2i", 0.3991, 0.2373, 0.45], ["Cl", "2i", 0.0833, 0.4089, 0.1451], ["Cl", "2i", 0.0879, 0.1733, 0.3814], ["Cl", "2i", 0.0923, 0.925, 0.1315], ["Cl", "2i", 0.1315, 0.4434, 0.6499], ["Cl", "2i", 0.4796, 0.3955, 0.2952]], "relaxed_in": "r²SCAN+rVV10", "starting_structure": "a measured one from the Crystallography Open Database"}, "ground_state": {"method": "r²SCAN+rVV10", "program": "dft", "energy_above_hull_meV_per_atom": 212}, "notes_on_the_results": {"notes": ["By their coarse meshes of k-points, the list's energies can be several meV off.", "The lowest orders that were compared lie within 1 meV per magnetic atom of each other, so in this method the crystal would order only below about 10 K, if at all, unless other pairs of spins couple more strongly.", "The magnetic order is undecided, since the lowest states are too close to rank with confidence. One of them has opposed spins and no net moment, and the values are for another.", "No state is clearly lower than this one, of those found from 17 collinear starts. The list's distances and energies, per Co, are from rougher runs with fewer k-points, on the structure relaxed from parallel spins. With the full k-points, and relaxed only where that promised a gain, the best other state lies 0.6 meV per Co lower. That is so slight that parallel spins are shown by convention. The list leaves out further states, from −0.2 up."]}}